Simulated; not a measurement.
{"material": "amorphous SiO₂/largely crystalline HfO₂ with an oxide layer of 75% Be and 25% Sc", "family": "dipole layers between amorphous silica and largely crystalline hafnia", "design": {"dopant": "Sc", "codopant": "Be", "share": 75}, "added_cations_1e14_per_cm2": {"Be": 5.44, "Sc": 1.81}, "method": "Learned potentials made this structure. NEP89 quenched the two films, and PET-MAD relaxed them, and then, with every mass set to 25 u, melted the middle of the stack at 5000 K, held it at 3200 K for 4.5 ps, cooled it to 1400 K in 9 ps and then to 100 K, and relaxed it. r²SCAN at 500 eV (PAW, Γ point, dipole correction) then relaxed it for up to 12 steps, towards 0.12 eV/Å. Atoms tagged 0 stayed where the potentials put them, and those tagged 2 moved as one body. The undoped stacks' and crystalline oxides' values were calculated beforehand in the DFT code, with the same PAW files. A threshold shift is the vacuum step of a blank, which is the same stack with a layer of HfO₂, less this stack's.", "check_against_measurements": "This method missed its check: for six elements, differences between mean shifts were 0.32 V off, where 0.25 was allowed and predicting no change gives 0.44. That supports a large change's direction, and not its size. The other quantities are unchecked. No measured shift was compared for Be. Measured with Sc alone, in other stacks: −0.05 V for a whole film of its oxide, with fixed charge taken out (Adachi et al., ECS Transactions 11(4), 157, 2007).", "limits": "There is no silicon channel, gate metal or fixed charge, and the layer was put at the interface by hand. The potentials have no explicit long-range electrostatics. PET-MAD's energies favour large dipoles more than r²SCAN's do, so it probably exaggerates differences between layers. The slab's free faces can set its gap. The melt's height is fixed by an assumed volume for each oxide, which the added thickness mostly repeats.", "note": "This is one small glass. Its step scatters from glass to glass by 0.6 to 1.2 V, depending on the layer, so only the mean of many is a prediction. A state's shares are as the DFT code divides it among the atoms, and another division would give other shares.", "zero_of_the_shifts": "The blank only adds HfO₂ to HfO₂, which should shift nothing, yet its vacuum step lies 0.26 ± 0.05 V from that of the stack with no layer, for an unknown cause. So the zero of these shifts is unsure by about that much, and those from the blank were mostly more negative than the measured ones.", "threshold_shift_of_all_cells_V": {"mean": 0.051, "standard_error": 0.065, "cells": 128, "mean_from_the_stack_with_no_layer": 0.316}, "r2SCAN": {"vacuum_step_hafnia_less_silica_eV": -1.186, "slab_gap_eV": 4.295, "highest_filled_state_shares": {"Si": 0.0, "O": 0.95, "Hf": 0.04, "Be": 0.0, "Sc": 0.0}, "lowest_empty_state_shares": {"Si": 0.0, "O": 0.29, "Hf": 0.26, "Be": 0.0, "Sc": 0.45}, "threshold_shift_V": -0.358, "largest_force_left_eV_per_angstrom": 0.064, "dopants": {"Be": {"effective_coordination_number": 3.37, "oxygen_bond_angstrom": 1.587, "share_of_its_oxygens_on_Si": 0.28, "share_of_its_oxygens_on_Hf": 0.72}, "Sc": {"effective_coordination_number": 5.18, "oxygen_bond_angstrom": 2.116, "share_of_its_oxygens_on_Si": 0.27, "share_of_its_oxygens_on_Hf": 0.73}}, "Si_O_Si_bridges": 42, "oxygens_on_one_Si": 12, "O_O_bonds": 0}, "structure_from_the_learned_potentials": {"cell_angstrom": [10.5, 10.5, 28.0], "elements": "Si O Si Si Si O O O O Si O O Si O O O O O Si O O Si O O Si Si O Si O Si O O O O Si O O Si O Si O O O Si Si O Si Si Si O Si O O O Si O O O O O O O O Si O O O O O Si O O Hf O Hf O O O O O O Hf O O O Hf Hf O Hf O O Hf Hf Hf O O Hf O Hf O O Hf Hf Hf O Hf O O O Hf O O Hf Hf Hf O O O O O O Hf O O Hf O O O O O O O O O O Hf O O Hf Hf O O O O Be O O O O Be Be O Be Sc O Sc O Be Be O O", "tags": "00001001110001000001110011011001110110111000011011000011100110111100100022121212221221212222211121112112212222112212212112211122222111111211111111111111111111111", "positions_angstrom": [[8.664, 9.329, 6.283], [10.185, 8.838, 6.222], [7.684, 6.596, 6.136], [7.259, 2.282, 8.562], [7.934, 8.54, 11.638], [2.057, 10.131, 6.204], [5.978, 1.662, 7.768], [2.587, 5.048, 10.473], [3.611, 9.001, 12.931], [2.79, 2.389, 9.132], [9.453, 3.037, 5.289], [3.985, 9.291, 7.679], [4.941, 5.082, 6.309], [8.435, 10.086, 11.617], [10.035, 4.465, 7.538], [1.264, 8.725, 8.267], [8.048, 9.364, 7.803], [1.68, 3.224, 8.335], [7.469, 8.053, 8.602], [3.722, 0.87, 12.154], [3.593, 7.31, 9.544], [3.626, 9.834, 11.51], [6.226, 5.941, 5.793], [8.746, 0.332, 5.672], [5.296, 4.311, 9.184], [3.8, 6.123, 10.636], [8.416, 2.32, 7.446], [9.076, 0.786, 10.712], [4.227, 3.117, 9.311], [5.539, 1.998, 6.222], [4.389, 0.881, 5.952], [0.904, 6.319, 12.166], [0.194, 8.146, 10.466], [7.898, 1.399, 9.779], [3.386, 0.126, 6.993], [2.096, 2.091, 10.511], [0.187, 4.966, 9.902], [2.026, 5.938, 6.156], [10.08, 3.273, 14.201], [6.55, 0.542, 15.426], [6.798, 3.717, 9.133], [6.88, 1.986, 5.299], [7.811, 8.13, 5.534], [4.512, 8.522, 8.98], [0.859, 4.606, 8.452], [10.328, 0.144, 9.828], [0.106, 2.57, 12.835], [1.22, 8.806, 6.646], [1.146, 4.992, 11.187], [5.192, 5.326, 10.436], [9.922, 4.499, 5.909], [8.8, 5.603, 5.514], [1.813, 5.718, 7.757], [5.887, 7.891, 8.461], [0.08, 7.746, 12.005], [0.959, 3.788, 12.19], [6.541, 8.272, 12.358], [4.932, 5.23, 7.912], [3.539, 5.602, 5.691], [2.19, 9.79, 10.682], [1.252, 1.351, 12.957], [0.9, 5.006, 5.393], [4.703, 9.484, 10.334], [0.903, 9.398, 9.724], [7.9, 8.018, 10.122], [9.042, 7.626, 12.426], [4.967, 3.49, 5.998], [1.839, 7.519, 5.903], [0.93, 8.668, 13.008], [8.409, 1.913, 5.875], [7.998, 6.759, 7.75], [3.024, 1.074, 8.237], [6.234, 5.224, 21.185], [7.345, 3.474, 20.895], [1.545, 10.194, 14.391], [10.067, 10.471, 20.697], [4.379, 6.753, 14.535], [7.676, 1.725, 22.709], [4.44, 3.794, 14.396], [4.867, 1.721, 22.661], [10.066, 3.467, 20.693], [3.569, 10.471, 22.284], [6.953, 8.198, 15.382], [2.097, 10.47, 20.892], [7.347, 10.476, 20.895], [2.527, 7.128, 13.674], [0.982, 1.721, 21.174], [6.417, 5.068, 15.185], [0.984, 8.721, 21.177], [2.425, 8.722, 22.707], [2.424, 1.724, 22.7], [8.821, 3.471, 22.282], [0.984, 5.22, 21.175], [4.708, 3.467, 18.64], [5.912, 1.738, 19.147], [5.519, 10.35, 14.33], [6.234, 8.725, 21.183], [3.59, 1.712, 17.964], [10.095, 6.966, 18.431], [8.136, 6.739, 18.005], [4.818, 10.474, 20.701], [4.047, 6.927, 18.571], [0.026, 4.663, 15.641], [8.821, 10.473, 22.284], [7.678, 5.222, 22.711], [6.971, 5.223, 17.168], [10.119, 1.722, 22.653], [4.868, 5.222, 22.66], [2.096, 6.971, 20.893], [6.231, 1.724, 21.184], [6.145, 8.948, 19.055], [1.64, 5.81, 14.904], [3.57, 6.97, 22.285], [3.567, 3.471, 22.284], [10.238, 10.45, 18.592], [10.064, 6.97, 20.693], [4.868, 8.721, 22.657], [9.433, 1.438, 17.478], [2.424, 5.221, 22.706], [2.047, 8.424, 15.232], [2.894, 1.033, 15.228], [8.824, 6.971, 22.285], [7.678, 8.727, 22.71], [8.92, 4.367, 16.936], [1.873, 1.577, 16.996], [0.345, 5.212, 19.008], [4.816, 6.972, 20.7], [10.119, 5.219, 22.65], [4.816, 3.471, 20.701], [2.096, 3.473, 20.888], [10.12, 8.716, 22.653], [5.596, 6.904, 17.327], [0.879, 1.782, 19.022], [8.973, 9.112, 17.885], [6.207, 4.929, 19.059], [7.135, 8.44, 17.355], [2.307, 7.289, 17.522], [7.346, 6.975, 20.9], [4.904, 0.065, 18.601], [5.582, 8.344, 14.033], [1.442, 10.195, 17.463], [0.756, 8.598, 19.1], [3.662, 6.586, 12.129], [3.535, 9.049, 18.66], [9.319, 0.917, 16.0], [0.989, 3.417, 16.81], [3.499, 5.039, 18.617], [9.537, 1.95, 11.772], [0.233, 0.618, 15.399], [2.096, 8.811, 18.081], [5.776, 3.555, 15.396], [6.065, 10.394, 16.879], [4.983, 5.293, 14.586], [10.111, 3.376, 18.487], [0.01, 6.633, 16.494], [4.34, 1.817, 14.03], [8.112, 0.405, 15.281], [1.538, 7.075, 16.159], [2.299, 1.444, 11.783], [6.091, 2.055, 15.034], [5.711, 3.597, 16.968]]}, "structure_after_r2SCAN": {"cell_angstrom": [10.5, 10.5, 28.0], "elements": "Si O Si Si Si O O O O Si O O Si O O O O O Si O O Si O O Si Si O Si O Si O O O O Si O O Si O Si O O O Si Si O Si Si Si O Si O O O Si O O O O O O O O Si O O O O O Si O O Hf O Hf O O O O O O Hf O O O Hf Hf O Hf O O Hf Hf Hf O O Hf O Hf O O Hf Hf Hf O Hf O O O Hf O O Hf Hf Hf O O O O O O Hf O O Hf O O O O O O O O O O Hf O O Hf Hf O O O O Be O O O O Be Be O Be Sc O Sc O Be Be O O", "tags": "00001001110001000001110011011001110110111000011011000011100110111100100022121212221221212222211121112112212222112212212112211122222111111211111111111111111111111", "positions_angstrom": [[8.664, 9.329, 6.283], [10.185, 8.838, 6.222], [7.684, 6.596, 6.136], [7.259, 2.282, 8.562], [7.915, 8.487, 11.639], [2.057, 10.131, 6.204], [5.978, 1.662, 7.768], [2.578, 5.019, 10.521], [3.547, 8.997, 13.028], [2.789, 2.383, 9.138], [9.453, 3.037, 5.289], [3.985, 9.291, 7.679], [4.941, 5.082, 6.309], [8.37, 10.043, 11.616], [10.035, 4.465, 7.538], [1.264, 8.725, 8.267], [8.048, 9.364, 7.803], [1.68, 3.224, 8.335], [7.469, 8.053, 8.602], [3.755, 0.804, 12.142], [3.574, 7.282, 9.456], [3.608, 9.755, 11.554], [6.226, 5.941, 5.793], [8.746, 0.332, 5.672], [5.286, 4.316, 9.192], [3.76, 6.141, 10.601], [8.416, 2.32, 7.446], [9.051, 0.724, 10.718], [4.224, 3.116, 9.31], [5.539, 1.998, 6.222], [4.389, 0.881, 5.952], [0.85, 6.197, 12.205], [0.236, 8.037, 10.463], [7.9, 1.385, 9.774], [3.386, 0.126, 6.993], [2.117, 2.049, 10.517], [0.182, 4.921, 9.906], [2.026, 5.938, 6.156], [10.129, 3.096, 14.24], [6.566, 0.331, 15.489], [6.788, 3.712, 9.143], [6.88, 1.986, 5.299], [7.811, 8.13, 5.534], [4.512, 8.522, 8.98], [0.859, 4.606, 8.452], [10.301, 0.052, 9.859], [0.136, 2.437, 12.852], [1.22, 8.806, 6.646], [1.124, 4.901, 11.202], [5.156, 5.332, 10.441], [9.922, 4.499, 5.909], [8.8, 5.603, 5.514], [1.813, 5.718, 7.757], [5.887, 7.891, 8.461], [0.078, 7.645, 12.002], [0.936, 3.681, 12.184], [6.529, 8.199, 12.366], [4.932, 5.23, 7.912], [3.539, 5.602, 5.691], [2.18, 9.73, 10.715], [1.297, 1.244, 12.959], [0.9, 5.006, 5.393], [4.689, 9.413, 10.374], [0.9, 9.33, 9.75], [7.905, 7.985, 10.116], [9.034, 7.574, 12.405], [4.967, 3.49, 5.998], [1.839, 7.519, 5.903], [0.924, 8.549, 13.01], [8.409, 1.913, 5.875], [7.998, 6.759, 7.75], [3.024, 1.074, 8.237], [6.227, 4.954, 21.241], [7.339, 3.204, 20.95], [1.613, 10.009, 14.376], [10.06, 10.202, 20.753], [4.377, 6.523, 14.468], [7.669, 1.455, 22.764], [4.461, 3.586, 14.42], [4.86, 1.452, 22.716], [10.059, 3.197, 20.749], [3.563, 10.202, 22.339], [6.866, 7.996, 15.407], [2.091, 10.201, 20.947], [7.34, 10.207, 20.951], [2.494, 6.942, 13.708], [0.975, 1.452, 21.23], [6.421, 4.847, 15.247], [0.977, 8.452, 21.232], [2.418, 8.453, 22.762], [2.418, 1.454, 22.756], [8.815, 3.202, 22.337], [0.977, 4.95, 21.231], [4.694, 3.209, 18.696], [5.909, 1.479, 19.199], [5.524, 10.174, 14.379], [6.228, 8.456, 21.239], [3.579, 1.45, 18.021], [10.074, 6.718, 18.494], [8.13, 6.492, 18.013], [4.811, 10.205, 20.756], [4.049, 6.687, 18.619], [0.056, 4.435, 15.724], [8.814, 10.204, 22.339], [7.671, 4.953, 22.767], [6.97, 4.956, 17.232], [10.112, 1.453, 22.709], [4.861, 4.953, 22.715], [2.089, 6.702, 20.949], [6.224, 1.455, 21.24], [6.145, 8.691, 19.094], [1.646, 5.608, 14.927], [3.563, 6.701, 22.341], [3.561, 3.202, 22.34], [10.255, 10.178, 18.636], [10.058, 6.701, 20.749], [4.861, 8.452, 22.712], [9.524, 1.168, 17.473], [2.418, 4.952, 22.761], [2.039, 8.213, 15.243], [2.929, 0.841, 15.27], [8.817, 6.702, 22.34], [7.671, 8.458, 22.766], [8.943, 4.109, 17.002], [1.869, 1.318, 17.03], [0.341, 4.961, 19.06], [4.81, 6.702, 20.756], [10.113, 4.95, 22.706], [4.81, 3.202, 20.757], [2.09, 3.204, 20.944], [10.113, 8.447, 22.708], [5.603, 6.638, 17.39], [0.879, 1.514, 19.084], [8.963, 8.856, 17.945], [6.234, 4.635, 19.116], [7.121, 8.196, 17.394], [2.355, 7.066, 17.52], [7.339, 6.706, 20.956], [4.897, -0.182, 18.657], [5.548, 8.178, 14.03], [1.451, 9.929, 17.488], [0.771, 8.33, 19.141], [3.605, 6.735, 12.044], [3.53, 8.802, 18.743], [9.368, 0.66, 16.003], [1.028, 3.182, 16.868], [3.51, 4.803, 18.711], [9.542, 1.851, 11.796], [0.267, 0.39, 15.374], [2.109, 8.563, 18.125], [5.767, 3.344, 15.445], [6.061, 10.169, 16.929], [5.004, 5.08, 14.618], [10.126, 3.121, 18.545], [0.034, 6.397, 16.566], [4.384, 1.612, 14.066], [8.124, 0.155, 15.34], [1.544, 6.858, 16.189], [2.334, 1.384, 11.783], [6.131, 1.853, 15.105], [5.654, 3.366, 17.008]]}, "run_times": ["melt and quench of 2 cells with the learned potential PET-MAD, 64 runs (161 atoms): 1,920 to 4,810 s each on 4 vCPUs (AMD EPYC, Intel Xeon).", "r²SCAN relaxation, 128 runs (161 atoms): 111 to 1,269 s each on 16 vCPUs (AMD EPYC, Intel Xeon).", "HSE06 single point, 4 runs (161 atoms): 605 to 812 s each on 16 vCPUs (AMD EPYC, Intel Xeon)."]}